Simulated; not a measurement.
{"formula": "K5Np2F12", "space_group": "C2/m", "property": "band gap", "method": {"name": "HSE06, without phonons or spin–orbit coupling", "program": "dft", "known_error": "We have no test on such magnets, and in our tests on four magnetic dioxides of actinides HSE06 missed the measured gap by 0.3 eV on average."}, "notes": ["HSE06 with spin–orbit coupling isn't set up here for magnets.", "Spin–orbit coupling, which is left out, splits a partly filled f shell, and may change this gap markedly.", "Coordinates of k are in the reciprocal axes of the conventional cell.", "The remaining notes are on the crystal's structure and ground state.", "A partly filled 5f shell has several states in r²SCAN, and a calculation can end in one that is up to 0.1 eV per atom above the lowest, with another gap and another ranking of the magnetic orders.", "The ground state's moments on neptunium are the spins alone, without the orbital moments that spin–orbit coupling brings. The real moments on neptunium, and their order, may be quite different, or they may vanish.", "The ground state's two gaps alone don't show whether spin–orbit coupling has inverted the bands.", "r²SCAN can give a metal moments that are too large, or that the real one lacks, and can choose the wrong order."], "caution": "The crystal's structure or ground state is in some doubt; see the notes after the results.", "structure": {"cell": {"a": 13.776, "b": 8.1, "c": 6.46, "beta": 97.17}, "sites": [["K", "2a", 0, 0, 0], ["K", "4i", 0.2295, 0, 0.467], ["K", "4i", 0.3636, 0, 0.9921], ["Np", "4h", 0, 0.2542, 0.5], ["F", "4i", 0.0686, 0, 0.6471], ["F", "4i", 0.4775, 0, 0.6932], ["F", "8j", 0.101, 0.203, 0.2515], ["F", "8j", 0.1479, 0.3055, 0.687]], "relaxed_in": "r²SCAN", "starting_structure": "a calculated one from the Alexandria database"}, "values": {"band_gap_eV": 0.32, "gap_type": "direct", "valence_top_at": "zone-boundary point k = (0.5, 0.5, 0)", "conduction_bottom_at": "zone-boundary point k = (0.5, 0.5, 0)", "least_direct_gap_eV": 0.32, "band_gap_with_spin_orbit_eV": null}, "ground_state": {"method": "r²SCAN", "program": "dft", "energy_above_hull_meV_per_atom": 43, "band_gap_eV": 0.0, "band_gap_with_spin_orbit_eV": 0.05, "magnetic_order": "ferromagnetic", "kind_of_order_is_decided_in_this_method": false}, "notes_on_the_results": {"notes": ["Both edges belong to the majority spin.", "The remaining notes are on the crystal's structure and ground state.", "The magnetic order is undecided, since the lowest states are too close to rank with confidence.", "A distortion to a lower symmetry shifts atoms by up to 0.02 Å, which is averaged out in the structure that is given.", "r²SCAN puts the filled 5f levels of neptunium too high and the empty ones too low, which can close a gap, and then makes its magnetic order unreliable. Such salts are usually insulators, so the real crystal may well have a gap."]}, "run_times": {"this_property": ["HSE06 single point with band energies, 3 runs (19 atoms, 60 k-points, spin-polarised): from 14 min to 20 min (both of those: bands at 6 k-points) on 32 vCPUs (Intel Xeon), summing to 50 min.", "PBEsol+U single point, 2 runs (19 atoms, 8 k-points, spin-polarised): 25 s to 3.6 min each on 4 vCPUs (Intel Xeon).", "PBEsol+U search for the lowest filling of the orbitals (19 atoms, 8 k-points, spin-polarised, light settings): 5.3 min on 4 vCPUs (Intel Xeon).", "Together these used 27 vCPU-hours."]}}